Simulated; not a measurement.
{"formula": "C12H18O2S", "space_group": "P-1", "property": "effective masses", "method": {"name": "r²SCAN+rVV10 without spin–orbit coupling or phonons, as the bare bands' conductivity masses, averaged over each edge's carriers at 300 K", "program": "The DFT code and BoltzTraP2 26.3.1"}, "notes": ["A carrier's mass is the harmonic mean over directions.", "The distance to the next band is the least at one k-point, among the states within 0.1 eV of the edge.", "A density-of-states mass gives the effective density of states at 300 K, and can lie under the conductivity mass where a band isn't parabolic.", "Coordinates of k are in the reciprocal axes of the conventional cell.", "The remaining notes are on the crystal's structure and ground state.", "In a crystal of molecules, the gap in r²SCAN+rVV10 was typically 35 to 45% narrower than by G₀W₀ in our tests."], "values": {"electron_mass_mₑ": 6.0, "electron_masses_by_direction_mₑ": {"at 8° from c": 3.3, "at 6° from b": 6.5, "at 7° from the normal to the bc plane": 23}, "electron_density_of_states_mass_mₑ": 7.2, "effective_density_of_conduction_states_at_300_K_per_cm3": 4.8e+20, "conduction_bottom_at": "near k = (0.21, 0.03, −0.37)", "distance_to_the_next_conduction_band_eV": 0.03, "hole_mass_mₑ": 14, "hole_masses_by_direction_mₑ": {"along a": 6.7, "at 7° from [01−1]": 27, "at 19° from [011]": 36}, "hole_density_of_states_mass_mₑ": 8.3, "effective_density_of_valence_states_at_300_K_per_cm3": 6e+20, "valence_top_at": "zone-boundary point k = (0, 0.5, 0)", "distance_to_the_next_valence_band_eV": 0.03}, "structure": {"cell": {"a": 6.488, "b": 8.085, "c": 10.794, "alpha": 97.88, "beta": 94.51, "gamma": 104.16}, "sites": [["C", "2i", -0.0023, 0.1656, 0.1914], ["C", "2i", 0.0232, 0.3508, 0.1664], ["C", "2i", 0.0433, 0.8555, 0.6713], ["C", "2i", 0.0623, 0.7357, 0.4688], ["C", "2i", 0.1806, 0.3302, 0.5661], ["C", "2i", 0.1934, 0.1746, 0.3589], ["C", "2i", 0.2066, 0.4122, 0.0897], ["C", "2i", 0.2239, 0.1256, 0.2232], ["C", "2i", 0.3038, 0.2698, 0.4644], ["C", "2i", 0.4172, 0.4073, 0.1606], ["C", "2i", 0.4211, 0.2214, 0.1703], ["C", "2i", 0.4318, 0.8712, 0.2551], ["H", "2i", 0.0511, 0.4373, 0.2568], ["H", "2i", 0.1191, 0.867, 0.4477], ["H", "2i", 0.1338, 0.9888, 0.6688], ["H", "2i", 0.1302, 0.6426, 0.8796], ["H", "2i", 0.1437, 0.6523, 0.4145], ["H", "2i", 0.1507, 0.9169, 0.9803], ["H", "2i", 0.1812, 0.3303, -0.0029], ["H", "2i", 0.2104, 0.5433, 0.0729], ["H", "2i", 0.2204, 0.2878, 0.6552], ["H", "2i", 0.227, 0.4719, 0.5861], ["H", "2i", 0.4143, 0.7351, 0.2604], ["H", "2i", 0.4289, 0.1534, 0.0765], ["H", "2i", 0.4363, 0.4815, 0.2556], ["H", "2i", 0.4403, 0.0841, 0.8015], ["H", "2i", 0.4777, 0.3144, 0.4759], ["H", "2i", 0.4681, 0.9447, 0.3506], ["H", "2i", 0.4358, 0.7807, 0.77], ["H", "2i", 0.4461, 0.5323, 0.8855], ["O", "2i", 0.1302, 0.7366, 0.5988], ["O", "2i", 0.1499, 0.9574, 0.8987], ["S", "2i", 0.1782, 0.8892, 0.1849]], "relaxed_in": "r²SCAN+rVV10", "starting_structure": "a measured one from the Crystallography Open Database"}, "ground_state": {"method": "r²SCAN+rVV10", "program": "dft", "energy_above_hull_meV_per_atom": 170, "magnetic_order": "none"}, "notes_on_the_results": {"notes": ["The remaining notes are on the crystal's structure and ground state.", "Its volume ends 7% smaller than in the measured structure from which it began. The calculation leaves out thermal and zero-point expansion."], "on_the_method": {"known_error": "We have no test on crystals of molecules or on bands as narrow as its electrons' and holes', whose masses depend strongly on the functional, and whose real carriers often hop as small polarons."}}, "run_times": {"this_property": ["r²SCAN+rVV10 single point with band energies, 6 runs (66 atoms, 24 k-points): from 7 s (bands at 1 k-point) to 83 s (bands at 320 k-points) on 16 vCPUs, summing to 3.7 min.", "BoltzTraP2, band interpolation and Boltzmann transport (66 atoms, 4 bands, 370 irreducible k-points): 5 s on 4 vCPUs (AMD EPYC).", "Together these used 59 vCPU-minutes."]}}